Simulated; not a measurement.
{"material": "Pnma GeSe(001) on Pnma NdGaO₃(100)", "family": "junctions of semiconductors and insulators", "design": {"substrate": "NdGaO3", "film": "GeSe", "fit": 1}, "method": "One abrupt interface between two stoichiometric slabs in vacuum, at 0 K, with the film strained to the substrate. Indices are on the axes of each space group's standard setting. Each crystal was relaxed beforehand in r²SCAN+rVV10 in VASP. The learned potential PET-MAD ranked its faces and endings, and with D3 chose the arrangement, and but for magnetic metals and some other magnets set the film's thinning and inner displacements and each slab's far face, which DFT holds as they are. r²SCAN+rVV10 in our DFT code (PAW, 480 eV, dipole correction) relaxed up to 6 Å on each side of the interface, and the same atoms of each slab alone, for up to three pairs of endings. The values are those of the pair with the highest work of separation less the cost of its two cuts, which is the potential's less what the bare slabs gain in DFT. Band edges are those of the unstrained bulk crystals in HSE06, plus any spin–orbit shift from r²SCAN in VASP, lined up by the atoms' potentials in each slab's middle, and followed to the interface along any field there.", "check_against_measurements": {"summary": "The valence offsets were compared with published measurements on 103 pairs, whatever face was measured, and the conduction offsets on 40, many of them derived from measured gaps. They were 0.91 and 0.93 eV off (root mean square). Half of the valence offsets were within 0.38 eV, but 19 missed by over 1 eV, and the worst by 3.9 eV. Sorted afterwards, those with a face that is said to be made neutral by a partly filled plane, or with a warning of a field, did no better than predicting no change, and those with a gap of over 6 eV were about 1.2 eV off. The work and the dipole are unchecked. About a fifth of the library was added after this comparison: most of its magnets, ordered alloys and semimetals, every crystal of over 24 atoms, and those with Pr, Nd or a noble gas.", "properties": {"valence offset": {"bar": "missed, with a mean error in a change of 0.92 eV, against a bar of 0.35 and 1.76 for predicting no change", "least_change_taken_as_resolved": "0.95 eV"}, "conduction offset": {"bar": "missed, with a mean error in a change of 0.70 eV, against a bar of 0.35 and 1.42 for predicting no change", "least_change_taken_as_resolved": "0.95 eV"}}}, "warnings": ["The 4f electrons of Nd are held in the core, as for a trivalent atom, by pslibrary's PAW files with an added f projector that was set by agreement with VASP.", "In real NdGaO₃, 4f levels can lie inside this gap, which may then be narrower by half an eV or more, and neither code has them.", "Nothing tests how far the two crystals would react in time, or whether this interface could be grown. Other faces, endings or oxygen contents can give very different values."], "caution": "Some of these results are doubtful; see the notes after them.", "substrate": {"formula": "NdGaO3", "space_group": "Pnma", "lattice_lengths_A": [5.503, 7.708, 5.423], "face": "(100)", "cells_in_the_ending": 1, "outer_planes_before_relaxing": "O₂, NdGa₂O at 1.1 Å, NdO at 1.3 Å, O₂ at 2.3 Å", "on_the_relaxed_bare_face": "each element's outermost atom lies at a depth of 0.0 Å for O, 0.7 Å for Nd and 1.0 Å for Ga", "hse06_gap_eV": 5.67, "r2scan_rvv10_gap_without_spin_orbit_coupling_eV": 4.63, "spin_orbit_coupling_included": true, "bare_ionisation_energy_eV": 7.74, "bare_electron_affinity_eV": 2.07}, "film": {"formula": "GeSe", "space_group": "Pnma", "lattice_lengths_A": [10.904, 3.785, 4.571], "face": "(001)", "cells_in_the_ending": 1, "outer_planes_before_relaxing": "Ge, Se₂ at 1.8 Å, Ge at 2.3 Å", "on_the_relaxed_bare_face": "each element's outermost atom lies at a depth of 0.0 Å for Ge and 1.2 Å for Se", "note": "The lattice lengths are the unstrained crystal's, and the bare levels the strained film's.", "hse06_gap_eV": 1.33, "r2scan_rvv10_gap_without_spin_orbit_coupling_eV": 1.04, "spin_orbit_coupling_included": true, "bare_ionisation_energy_eV": 4.85, "bare_electron_affinity_eV": 3.52}, "fit": "2 cells of GeSe(001) on 2 of NdGaO₃(100), with [010] along [010], in 83.6 Å² and 220 atoms; the film is strained by +1.8% and −0.5% in the plane and −1.3% along its normal", "values": {"valence_offset_eV": 2.77, "conduction_offset_eV": -1.57, "work_of_separation_J_per_m2": 0.74, "shortest_distance_across_A": 1.87, "interface_dipole_eV": -0.12, "alignment": "straddling (type I), with the lower conduction edge in GeSe and the higher valence edge in GeSe"}, "standard_errors": {}, "definitions": {"valence_offset_eV": "The film's valence edge less the substrate's.", "conduction_offset_eV": "The film's conduction edge less the substrate's.", "work_of_separation_J_per_m2": "The energy to part the interface into two relaxed slabs, with the film still strained.", "shortest_distance_across_A": "The shortest distance between an atom of the substrate and one of the film.", "interface_dipole_eV": "How far joining raises the film's levels against the substrate's, from where a common vacuum level puts them."}, "search": ["the learned potential PET-MAD, with D3's dispersion, relaxed 32 placings of 2 pairs of endings, and has a work of separation of 0.71 J/m² for this one", "NdGaO₃ ends, before relaxing and in one cell of its face, in O₂, NdGa₂O at 1.1 Å, NdO at 1.3 Å, O₂ at 2.3 Å", "GeSe ends, before relaxing and in one cell of its face, in Ge, Se₂ at 1.8 Å, Ge at 2.3 Å", "the potential has no spin, and was given La in place of Nd"], "other_endings": ["in the same DFT with NdGaO₃ ending in O, O at 0.4 Å, NdGa₂O at 1.5 Å, NdO at 1.8 Å (the cut goes through a plane of O₂, and leaves it partly filled, with O), which ranks 0.39 J/m² behind: valence offset +3.10 eV, conduction offset −1.24 eV, dipole −0.05 eV and work of separation 0.41 J/m², with a bare ionisation energy of 8.01 eV for NdGaO₃ and Ge–O nearest across (its joined cell's furthest atom, of O, moved 1.83 Å; less sure, for a rearranged joined cell, a rearranged bare slab and the start of a reaction or of mixing)"], "bonding": "shortest distance across 1.87 Å (Ge–O, the film's atom first); contacts within 1.17 times their covalent radii and 0.7 Å of both atoms' shortest: Ge–O 2.4 per nm² at 1.87 Å, Se–Nd 3.6 per nm² at 3.31–3.38 Å", "structure": {"cell_A": [[0.0, 7.708, 0.0], [-10.846, 0.0, 0.0], [0.0, 0.0, 56.0]], "symbols": "O O Nd O Ga Ga O Nd O O O O Nd O Ga Ga O Nd O O O O Nd O Ga Ga O Nd O O O O Nd O Ga Ga O Nd O O O O Nd O Ga Ga O Nd O O O O Nd O Ga Ga O Nd O O O O Nd O Ga Ga O Nd O O O O Nd O Ga Ga O Nd O O O O Nd O Ga Ga O Nd O O O O Nd O Ga Ga O Nd O O O O Nd O Ga Ga O Nd O O O O Nd O Ga Ga O Nd O O O O Nd O Ga Ga O Nd O O O O Nd O Ga Ga O Nd O O Ge Se Se Ge Ge Se Se Ge Ge Se Se Ge Ge Se Se Ge Ge Se Se Ge Ge Se Se Ge Ge Se Se Ge Ge Se Se Ge Ge Se Se Ge Ge Se Se Ge Ge Se Se Ge Ge Se Se Ge Ge Se Se Ge Ge Se Se Ge Ge Se Se Ge Ge Se Se Ge Ge Se Se Ge Ge Se Se Ge Ge Se Se Ge Ge Se Se Ge", "substrate_atoms": 140, "positions_from_the_learned_potential_A": [[-1.73, 3.77, 6.67], [-1.73, 0.08, 6.66], [-2.61, 5.78, 7.45], [-5.05, 1.93, 7.5], [-5.58, 0.08, 7.71], [-5.58, 3.78, 7.71], [-0.13, 5.78, 7.62], [-2.68, 1.93, 7.76], [-3.91, 4.08, 8.78], [-3.91, 7.48, 8.78], [-1.15, 3.62, 9.34], [-1.15, 0.23, 9.34], [-5.34, 5.78, 10.18], [-3.08, 1.93, 10.36], [-2.74, 0.02, 10.43], [-2.74, 3.83, 10.43], [-2.4, 5.78, 10.42], [-0.04, 1.93, 10.66], [-4.27, 4.15, 11.63], [-4.27, 7.42, 11.63], [-1.57, 3.52, 12.06], [-1.57, 0.33, 12.06], [-2.77, 5.78, 12.98], [-4.99, 1.93, 13.12], [-5.42, 0.0, 13.22], [-5.42, 3.85, 13.22], [-0.43, 5.78, 13.31], [-2.66, 1.93, 13.46], [-3.86, 4.18, 14.38], [-3.86, 7.38, 14.38], [-1.15, 3.52, 14.81], [-1.15, 0.33, 14.81], [-5.37, 5.78, 15.73], [-3.15, 1.93, 15.88], [-2.71, 0.0, 15.97], [-2.71, 3.85, 15.97], [-2.28, 5.78, 16.07], [-0.06, 1.93, 16.21], [-4.28, 4.18, 17.13], [-4.28, 7.38, 17.13], [-1.57, 3.52, 17.56], [-1.57, 0.33, 17.56], [-2.77, 5.78, 18.48], [-4.99, 1.93, 18.63], [-5.42, 0.0, 18.72], [-5.42, 3.85, 18.72], [-0.43, 5.78, 18.82], [-2.66, 1.93, 18.97], [-3.86, 4.18, 19.88], [-3.86, 7.38, 19.88], [-1.16, 3.59, 20.33], [-1.16, 0.27, 20.33], [-5.35, 5.78, 21.29], [-3.1, 1.93, 21.37], [-2.74, 0.02, 21.54], [-2.74, 3.84, 21.54], [-2.4, 5.78, 21.64], [-0.05, 1.93, 21.67], [-4.35, 4.06, 22.62], [-4.35, 7.5, 22.62], [-1.61, 3.49, 23.15], [-1.6, 0.36, 23.15], [-2.83, 5.78, 24.17], [-5.13, 1.93, 24.34], [-5.27, 7.68, 24.35], [-5.26, 3.88, 24.35], [-0.45, 5.78, 24.19], [-2.66, 1.93, 24.93], [-3.64, 3.96, 25.32], [-3.64, 7.6, 25.32], [-7.15, 3.77, 6.67], [-7.15, 0.08, 6.66], [-8.04, 5.78, 7.45], [-10.48, 1.93, 7.5], [-0.15, 0.08, 7.71], [-0.15, 3.78, 7.71], [-5.55, 5.78, 7.62], [-8.1, 1.93, 7.76], [-9.34, 4.08, 8.78], [-9.34, 7.48, 8.78], [-6.57, 3.62, 9.34], [-6.57, 0.23, 9.34], [-10.76, 5.78, 10.18], [-8.5, 1.93, 10.36], [-8.16, 0.02, 10.43], [-8.16, 3.83, 10.43], [-7.82, 5.78, 10.42], [-5.46, 1.93, 10.66], [-9.69, 4.15, 11.63], [-9.69, 7.42, 11.63], [-6.99, 3.52, 12.06], [-6.99, 0.33, 12.06], [-8.19, 5.78, 12.98], [-10.41, 1.93, 13.12], [0.0, 0.0, 13.22], [0.0, 3.85, 13.22], [-5.86, 5.78, 13.31], [-8.08, 1.93, 13.46], [-9.28, 4.18, 14.38], [-9.28, 7.38, 14.38], [-6.57, 3.52, 14.81], [-6.57, 0.33, 14.81], [-10.79, 5.78, 15.73], [-8.57, 1.93, 15.88], [-8.13, 0.0, 15.97], [-8.13, 3.85, 15.97], [-7.7, 5.78, 16.07], [-5.48, 1.93, 16.21], [-9.7, 4.18, 17.13], [-9.7, 7.38, 17.13], [-6.99, 3.52, 17.56], [-6.99, 0.33, 17.56], [-8.19, 5.78, 18.48], [-10.41, 1.93, 18.63], [0.0, 0.0, 18.72], [0.0, 3.85, 18.72], [-5.86, 5.78, 18.82], [-8.08, 1.93, 18.97], [-9.28, 4.18, 19.88], [-9.28, 7.38, 19.88], [-6.57, 3.57, 20.36], [-6.57, 0.28, 20.36], [-0.01, 5.78, 21.24], [-8.46, 1.93, 21.45], [-8.11, 7.7, 21.53], [-8.11, 3.86, 21.53], [-7.72, 5.78, 21.7], [-5.51, 1.93, 21.85], [-9.69, 4.13, 22.57], [-9.69, 7.43, 22.57], [-7.06, 3.58, 23.36], [-7.06, 0.28, 23.37], [-8.07, 5.78, 24.19], [-10.53, 1.93, 24.21], [-10.83, 7.65, 24.02], [-10.83, 3.92, 24.02], [-5.72, 5.78, 24.32], [-8.15, 1.93, 24.84], [-9.45, 4.04, 25.37], [-9.44, 7.52, 25.36], [-3.45, 3.86, 49.34], [-4.46, 1.93, 47.99], [-1.24, 3.86, 48.07], [-7.02, 1.92, 47.53], [-1.61, 1.93, 46.4], [-6.74, 3.85, 45.87], [-9.98, 1.92, 45.79], [-4.22, 3.84, 45.24], [-9.73, 3.85, 44.11], [-4.54, 1.92, 43.57], [-1.35, 3.85, 43.47], [-7.03, 1.93, 43.0], [-1.6, 1.93, 41.77], [-6.78, 3.85, 41.31], [-9.96, 1.92, 41.21], [-4.29, 3.84, 40.74], [-9.71, 3.83, 39.52], [-4.54, 1.92, 39.05], [-1.35, 3.85, 38.95], [-7.03, 1.93, 38.49], [-1.6, 1.93, 37.26], [-6.78, 3.85, 36.79], [-9.96, 1.92, 36.7], [-4.29, 3.84, 36.23], [-9.71, 3.83, 35.0], [-4.54, 1.92, 34.54], [-1.35, 3.85, 34.44], [-7.03, 1.93, 33.97], [-1.6, 1.93, 32.75], [-6.78, 3.85, 32.28], [-9.96, 1.93, 32.2], [-4.27, 3.87, 31.73], [-9.73, 3.85, 30.51], [-4.54, 1.93, 30.03], [-1.45, 3.85, 30.05], [-7.08, 1.92, 28.55], [-2.39, 1.93, 28.69], [-6.48, 3.81, 26.96], [-9.74, 1.93, 27.88], [-10.76, 3.89, 26.71], [-3.45, 0.0, 49.34], [-4.46, 5.78, 47.99], [-1.24, 0.0, 48.07], [-7.02, 5.78, 47.53], [-1.61, 5.78, 46.4], [-6.74, 7.7, 45.87], [-9.98, 5.78, 45.79], [-4.22, 7.7, 45.24], [-9.73, 7.7, 44.11], [-4.54, 5.77, 43.57], [-1.35, 7.71, 43.47], [-7.03, 5.79, 43.0], [-1.6, 5.78, 41.77], [-6.78, 0.0, 41.31], [-9.96, 5.77, 41.21], [-4.29, 7.69, 40.74], [-9.71, 7.69, 39.52], [-4.54, 5.77, 39.05], [-1.35, 7.71, 38.95], [-7.03, 5.79, 38.49], [-1.6, 5.78, 37.26], [-6.78, 0.0, 36.79], [-9.96, 5.77, 36.7], [-4.29, 7.69, 36.23], [-9.71, 7.69, 35.0], [-4.54, 5.77, 34.54], [-1.35, 7.71, 34.44], [-7.03, 5.79, 33.97], [-1.6, 5.78, 32.75], [-6.78, 0.0, 32.28], [-9.97, 5.78, 32.18], [-4.27, 7.68, 31.73], [-9.73, 0.01, 30.51], [-4.58, 5.78, 30.0], [-1.45, 0.02, 30.05], [-7.19, 5.78, 28.42], [-2.4, 5.79, 28.65], [-6.48, 0.03, 26.97], [-9.88, 5.78, 28.03], [-10.76, 7.68, 26.71]], "relaxed_positions_A": [[-1.73, 3.77, 6.67], [-1.73, 0.08, 6.66], [-2.61, 5.78, 7.45], [-5.05, 1.93, 7.5], [-5.58, 0.08, 7.71], [-5.58, 3.78, 7.71], [-0.13, 5.78, 7.62], [-2.68, 1.93, 7.76], [-3.91, 4.08, 8.78], [-3.91, 7.48, 8.78], [-1.15, 3.62, 9.34], [-1.15, 0.23, 9.34], [-5.34, 5.78, 10.18], [-3.08, 1.93, 10.36], [-2.74, 0.02, 10.43], [-2.74, 3.83, 10.43], [-2.4, 5.78, 10.42], [-0.04, 1.93, 10.66], [-4.27, 4.15, 11.63], [-4.27, 7.42, 11.63], [-1.57, 3.52, 12.06], [-1.57, 0.33, 12.06], [-2.77, 5.78, 12.98], [-4.99, 1.93, 13.12], [-5.42, 0.0, 13.22], [-5.42, 3.85, 13.22], [-0.43, 5.78, 13.31], [-2.66, 1.93, 13.46], [-3.86, 4.18, 14.38], [-3.86, 7.38, 14.38], [-1.15, 3.52, 14.81], [-1.15, 0.33, 14.81], [-5.37, 5.78, 15.73], [-3.15, 1.93, 15.88], [-2.71, 0.0, 15.97], [-2.71, 3.85, 15.97], [-2.28, 5.78, 16.07], [-0.06, 1.93, 16.21], [-4.28, 4.18, 17.13], [-4.28, 7.38, 17.13], [-1.57, 3.52, 17.56], [-1.57, 0.33, 17.56], [-2.77, 5.78, 18.48], [-4.99, 1.93, 18.63], [-5.42, 0.0, 18.72], [-5.42, 3.85, 18.72], [-0.43, 5.78, 18.82], [-2.66, 1.93, 18.97], [-3.86, 4.18, 19.88], [-3.86, 7.38, 19.88], [-1.16, 3.54, 20.32], [-1.16, 0.31, 20.32], [-5.34, 5.78, 21.21], [-3.18, 1.93, 21.34], [-2.75, 0.02, 21.5], [-2.75, 3.83, 21.5], [-2.34, 5.78, 21.6], [-0.06, 1.93, 21.67], [-4.36, 4.12, 22.57], [-4.36, 7.44, 22.57], [-1.59, 3.44, 23.1], [-1.59, 0.41, 23.1], [-2.85, 5.78, 24.05], [-5.09, 1.93, 24.23], [-5.29, 7.66, 24.3], [-5.29, 3.9, 24.3], [-0.52, 5.78, 24.17], [-2.74, 1.93, 24.76], [-3.64, 3.98, 25.22], [-3.64, 7.58, 25.22], [-7.15, 3.77, 6.67], [-7.15, 0.08, 6.66], [-8.04, 5.78, 7.45], [-10.48, 1.93, 7.5], [-0.15, 0.08, 7.71], [-0.15, 3.78, 7.71], [-5.55, 5.78, 7.62], [-8.1, 1.93, 7.76], [-9.34, 4.08, 8.78], [-9.34, 7.48, 8.78], [-6.57, 3.62, 9.34], [-6.57, 0.23, 9.34], [-10.76, 5.78, 10.18], [-8.5, 1.93, 10.36], [-8.16, 0.02, 10.43], [-8.16, 3.83, 10.43], [-7.82, 5.78, 10.42], [-5.46, 1.93, 10.66], [-9.69, 4.15, 11.63], [-9.69, 7.42, 11.63], [-6.99, 3.52, 12.06], [-6.99, 0.33, 12.06], [-8.19, 5.78, 12.98], [-10.41, 1.93, 13.12], [0.0, 0.0, 13.22], [0.0, 3.85, 13.22], [-5.86, 5.78, 13.31], [-8.08, 1.93, 13.46], [-9.28, 4.18, 14.38], [-9.28, 7.38, 14.38], [-6.57, 3.52, 14.81], [-6.57, 0.33, 14.81], [-10.79, 5.78, 15.73], [-8.57, 1.93, 15.88], [-8.13, 0.0, 15.97], [-8.13, 3.85, 15.97], [-7.7, 5.78, 16.07], [-5.48, 1.93, 16.21], [-9.7, 4.18, 17.13], [-9.7, 7.38, 17.13], [-6.99, 3.52, 17.56], [-6.99, 0.33, 17.56], [-8.19, 5.78, 18.48], [-10.41, 1.93, 18.63], [0.0, 0.0, 18.72], [0.0, 3.85, 18.72], [-5.86, 5.78, 18.82], [-8.08, 1.93, 18.97], [-9.28, 4.18, 19.88], [-9.28, 7.38, 19.88], [-6.57, 3.53, 20.36], [-6.57, 0.33, 20.36], [-0.0, 5.78, 21.17], [-8.54, 1.93, 21.39], [-8.11, 7.71, 21.5], [-8.11, 3.85, 21.5], [-7.66, 5.78, 21.65], [-5.52, 1.93, 21.85], [-9.7, 4.21, 22.53], [-9.7, 7.35, 22.53], [-7.08, 3.53, 23.33], [-7.08, 0.32, 23.33], [-8.1, 5.78, 24.02], [-10.45, 1.93, 24.1], [-10.83, 7.63, 23.97], [-10.83, 3.93, 23.97], [-5.8, 5.78, 24.29], [-8.16, 1.93, 24.78], [-9.42, 4.08, 25.29], [-9.41, 7.49, 25.29], [-3.36, 3.86, 49.19], [-4.38, 1.93, 47.85], [-1.15, 3.86, 47.93], [-6.93, 1.93, 47.39], [-1.53, 1.93, 46.25], [-6.65, 3.85, 45.73], [-9.9, 1.93, 45.64], [-4.14, 3.85, 45.1], [-9.64, 3.85, 43.97], [-4.46, 1.92, 43.42], [-1.27, 3.86, 43.33], [-6.94, 1.93, 42.86], [-1.52, 1.93, 41.63], [-6.69, 3.86, 41.16], [-9.88, 1.92, 41.07], [-4.2, 3.84, 40.6], [-9.63, 3.84, 39.38], [-4.46, 1.92, 38.91], [-1.27, 3.86, 38.81], [-6.94, 1.93, 38.35], [-1.52, 1.93, 37.12], [-6.69, 3.86, 36.65], [-9.88, 1.92, 36.56], [-4.2, 3.84, 36.09], [-9.63, 3.84, 34.86], [-4.46, 1.92, 34.4], [-1.27, 3.86, 34.3], [-6.94, 1.93, 33.83], [-1.52, 1.93, 32.61], [-6.69, 3.86, 32.14], [-9.86, 1.93, 32.12], [-4.19, 3.87, 31.57], [-9.6, 3.85, 30.41], [-4.45, 1.93, 29.85], [-1.34, 3.84, 30.01], [-7.04, 1.93, 28.51], [-2.22, 1.93, 28.59], [-6.43, 3.79, 26.91], [-9.66, 1.93, 27.81], [-10.68, 3.92, 26.66], [-3.36, 0.01, 49.19], [-4.38, 5.79, 47.85], [-1.15, 0.01, 47.93], [-6.93, 5.78, 47.39], [-1.53, 5.79, 46.25], [-6.65, 7.7, 45.73], [-9.9, 5.78, 45.64], [-4.14, 7.7, 45.1], [-9.64, 7.71, 43.97], [-4.46, 5.78, 43.42], [-1.27, 7.71, 43.33], [-6.94, 5.79, 42.86], [-1.52, 5.79, 41.63], [-6.69, 0.0, 41.16], [-9.88, 5.77, 41.07], [-4.2, 7.7, 40.6], [-9.63, 7.69, 39.38], [-4.46, 5.78, 38.91], [-1.27, 7.71, 38.81], [-6.94, 5.79, 38.35], [-1.52, 5.79, 37.12], [-6.69, 0.0, 36.65], [-9.88, 5.77, 36.56], [-4.2, 7.7, 36.09], [-9.63, 7.69, 34.86], [-4.46, 5.78, 34.4], [-1.27, 7.71, 34.3], [-6.94, 5.79, 33.83], [-1.52, 5.79, 32.61], [-6.69, 0.0, 32.14], [-9.87, 5.78, 32.09], [-4.19, 7.69, 31.57], [-9.61, 0.01, 30.42], [-4.47, 5.78, 29.84], [-1.35, 0.02, 30.01], [-7.1, 5.78, 28.36], [-2.22, 5.78, 28.56], [-6.43, 0.07, 26.91], [-9.76, 5.78, 28.03], [-10.68, 7.64, 26.66]], "largest_force_eV_per_A": 0.057}, "notes_on_the_results": {"warnings": ["The joined cell has rearranged, moving an atom of Ge in GeSe by 1.3 Å, and another search could end elsewhere.", "The calculated cell of GeSe differs in shape from its measured one by over 5%, so the fit and the strains may not be the real crystal's."]}, "run_times": ["structure search with the learned potential PET-MAD and D3 (220 atoms): 522 s on 16 vCPUs (AMD EPYC).", "r²SCAN+rVV10 potentials and edges of a bulk crystal in our DFT code, 2 runs (8 to 20 atoms): 6 to 7 s each on 16 vCPUs (AMD EPYC).", "HSE06 band edges of a bulk crystal in our DFT code (20 atoms): 39 s on 60 vCPUs (Intel Xeon).", "HSE06 band edges of a bulk crystal in our DFT code (8 atoms): 10 s on 16 vCPUs (AMD EPYC).", "r²SCAN+rVV10 relaxation of a slab in our DFT code, 5 runs (80 to 220 atoms): 53 to 1,840 s each on 16 vCPUs (AMD EPYC, Intel Xeon).", "r²SCAN+rVV10 single point of a slab in our DFT code, 5 runs (80 to 220 atoms): 50 to 595 s each on 16 vCPUs (AMD EPYC, Intel Xeon)."]}